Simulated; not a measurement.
{"formula": "Sr2LaFe2O7", "space_group": "I4/mmm", "property": "band gap", "method": {"name": "HSE06, without phonons or spin–orbit coupling", "program": "dft", "known_error": "In our tests HSE06 and r²SCAN disagreed on which magnets are half-metals, as on Co₂MnSi and Co₂FeSi, and we have no test of one spin's gap against measurement."}, "notes": ["HSE06 exaggerates a metal's splitting of the spins, and can make a half-metal of one that really has no such gap, or no moments.", "The calculation keeps the crystal's symmetry, so it could miss a gap that needs orbitals or charges to order, or atoms to pair.", "The remaining notes are on the crystal's structure and ground state.", "r²SCAN+U can choose the wrong magnetic order, or give one to a crystal that really has none."], "caution": "The crystal's structure or ground state is in some doubt; see the notes after the results.", "values": {"band_gap_eV": 0.0, "gap_of_one_spin_eV": 2.75, "sizes_of_the_largest_moments_within_atomic_spheres_μB": {"Fe": 3.77, "O": 0.15}}, "structure": {"cell": {"a": 3.88, "c": 20.297}, "sites": [["Sr", "4e", 0, 0, 0.1838], ["La", "2a", 0, 0, 0], ["Fe", "4e", 0, 0, 0.401], ["O", "2b", 0, 0, 0.5], ["O", "4e", 0, 0, 0.3053], ["O", "8g", 0, 0.5, 0.0915]], "relaxed_in": "r²SCAN+U (U = 2.5 eV on Fe)", "starting_structure": "a calculated one, made by putting other elements into a structure from the Materials Project or the Crystallography Open Database and relaxing it with the learned potential PET-OMat"}, "ground_state": {"method": "r²SCAN+U", "program": "dft", "energy_above_hull_meV_per_atom": 7, "band_gap_eV": 0.0, "magnetic_order": "ferromagnetic", "kind_of_order_is_decided_in_this_method": false}, "notes_on_the_results": {"notes": ["It is a half-metal in HSE06: the minority spin has a gap of 2.75 eV, with the Fermi level about 1.6 eV above the gap's lower edge.", "In r²SCAN+U it is a half-metal too.", "The remaining notes are on the crystal's structure and ground state.", "The magnetic order is undecided, since the lowest states are too close to rank with confidence.", "The Fe ions lie on a symmetry axis and, by a rough count from the net moment, may have their d level partly filled, and no run started from a Jahn–Teller distortion that alternates from ion to ion. So r²SCAN+U could have missed a gap that needs such a distortion, or an order of the orbitals or charges.", "The crystal comes out as a metal with its U, which suits insulators: a U favours moments, and an order of charges or orbitals that would open a gap can be missed."]}, "run_times": {"this_property": ["HSE06 single point with band energies, 2 runs (12 atoms, 147 k-points, bands at 7 k-points, spin-polarised): 3.5 to 4.6 min each on 16 vCPUs.", "PBEsol+U single point, 2 runs (12 atoms, 25 k-points, spin-polarised): 5 to 6 s each on 4 vCPUs.", "PBEsol+U search for the lowest filling of the orbitals (12 atoms, 25 k-points, spin-polarised, light settings): 4 s on 4 vCPUs (Intel Xeon).", "Together these used 2.2 vCPU-hours."]}}